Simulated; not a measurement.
{"formula": "AuAlTe2", "space_group": "P1", "property": "orbital make-up of the electronic states", "method": {"name": "r²SCAN+rVV10, with Löwdin's projections of the states", "program": "our DFT code", "known_error": "In our tests on 61 crystals, our DFT code and VASP agreed within 0.05 eV on a centre and 1 point on a share nine times in ten, but another choice of orbitals often changes a share by 10 to 60% of itself, and typically moves a centre by 0.1 eV, or by 0.3 for an early metal's d and 0.7 for a metal's p."}, "notes": ["Our DFT code projects the states on free atoms' orbitals, made orthogonal by Löwdin's method, and our own script averages over energy, so counts and shares are approximate.", "A shell's centre is the mean energy of the middle 80% of its filled states, over all its element's atoms, and its marks are the means around their 10% and 90% points. Its count includes its share of the bonds, so a formally empty shell has one too.", "Energies are from the valence-band top, and states are counted down to −12 eV, or −17 for Al 3p, Te 5s and Te 5p. A shell may have gaps between its marks, so its centre is a mean and needn't be a level. Weight in a distant band can pull a mark far out, and the centre too.", "The shares of the highest filled and the lowest empty state are means over any states that are degenerate with them. Those within 0.3 eV can differ, since a flatter band nearby can outweigh that state.", "These states are calculated without spin–orbit coupling, which would split Au 5d and Te 5p.", "The remaining notes are on the crystal's structure and ground state.", "Without spin–orbit coupling, a narrow gap in r²SCAN+rVV10 of a compound of Sb, Te, Hg or Tl can be too wide as well as too narrow."], "caution": "Some of these results are doubtful; see the notes after them.", "structure": {"cell": {"a": 6.104, "b": 6.203, "c": 6.497, "alpha": 84.17, "beta": 87.1, "gamma": 90.33}, "sites": [["Au", "1a", 0, 0, 0], ["Au", "1a", 0.3577, 0.4255, 0.8687], ["Al", "1a", 0.3966, 0.0559, 0.4142], ["Al", "1a", 0.4071, 0.0209, 0.9009], ["Te", "1a", 0.1202, 0.3205, 0.2197], ["Te", "1a", 0.1418, 0.7823, 0.6772], ["Te", "1a", 0.6156, 0.7958, 0.1842], ["Te", "1a", 0.6692, 0.2647, 0.626]], "relaxed_in": "r²SCAN+rVV10", "starting_structure": "a calculated one from the Alexandria database"}, "values": {"filled_shells": {"Au 5d": {"electrons_per_atom": 9.7, "centre_eV": -4.28, "lower_mark_eV": -5.6, "upper_mark_eV": -2.5}, "Al 3p": {"electrons_per_atom": 1.9, "centre_eV": null, "lower_mark_eV": null, "upper_mark_eV": -1.7}, "Te 5s": {"electrons_per_atom": 1.8, "centre_eV": -11.19, "lower_mark_eV": -12.3, "upper_mark_eV": -5.6}, "Te 5p": {"electrons_per_atom": 4.4, "centre_eV": -2.82, "lower_mark_eV": -5.6, "upper_mark_eV": -0.8}}, "shares_within_0.3_eV_of_the_valence_band_top_percent": {"Te 5p": 77, "Au 5d": 12, "Al 3p": 2, "the rest": 8}, "shares_within_0.3_eV_of_the_conduction_band_bottom_percent": {"Te 5p": 32, "Al 3p": 16, "Au 5d": 6, "Te 5s": 4, "the rest": 42}, "shares_of_the_highest_filled_state_percent": {"Te 5p": 78, "Au 5d": 13, "the rest": 8}, "shares_of_the_lowest_empty_state_percent": {"Te 5p": 34, "Al 3p": 17, "Te 5s": 7, "Au 5d": 5, "the rest": 38}}, "ground_state": {"method": "r²SCAN+rVV10", "program": "our DFT code", "energy_above_hull_meV_per_atom": 56, "magnetic_order": "none"}, "notes_on_the_results": {"notes": ["Part of Al 3p lies far down, among the s bands, which pull its lower mark down to −11.6 eV, and can pull its centre too, which comes out at −5.26 eV, so neither is given as a value.", "The rest of the states lies in shells that aren't named, such as most elements' outer s, or in no orbital, as between the atoms. At the conduction-band bottom it is so large that the named shells are a poor description. Most metals' empty p shells aren't projected on, so their neighbours' counts and shares take in part of that weight.", "The remaining notes are on the crystal's structure and ground state.", "Another structure of this formula, one from OQMD in space group Ibam, lies 49 meV per atom below the crystal."]}, "run_times": {"this_property": ["Our DFT code, r²SCAN+rVV10 single point with density of states (8 atoms, 4×4×4 k-mesh, 9×9×9 k-mesh for the density of states): 49 s on 16 vCPUs (AMD EPYC)."]}}